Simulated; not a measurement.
{"property": "capture of carriers at a defect's level", "host": "wurtzite GaN", "formula": "GaN", "space_group": "P6_3mc", "defect": "a vacancy of Ga next to an interstitial H", "symbol": "v_Ga–H_i", "level": "(0/-1)", "series": ["Capture at the levels of v_Ga–H_i in wurtzite GaN", "Capture at the (0/-1) level of v_Ga in wurtzite GaN, alone and with a neighbouring defect", "Capture at the (0/-1) level of H_i in wurtzite GaN, alone and with a neighbouring defect"], "method": "Every value is calculated by DFT, and not measured, in our plane-wave PAW DFT code. Each is under its method's name: the screened hybrid HSE06; DD-r²SCAN, which is r²SCAN with a share of 1/ε∞ = 0.184 of unscreened exact exchange; the middle-range hybrid HISS; or plain r²SCAN, whose gap is too narrow. The cell has 156 sites, on r²SCAN's lattice, with one mean-value k-point and smooth cutoffs centred on 480 eV (HSE06 and HISS) and 510 eV (DD-r²SCAN and r²SCAN). Each charge's start came from a search of many sites, shapes and spins in r²SCAN and HSE06, on an earlier build. HSE06 relaxed those starts. To find two states that a downhill path joins, one charge's structure is then given the other charge and relaxed. Each method relaxed both states at those spins, and followed each along the line through the minima, with closed shells kept unpolarised. Lower electronic states were searched for at both minima's structures, and not at the other points. The points take a looser SCF tolerance than the default, which moved a test's energy by under 0.2 meV. Where the carrier leaves its orbital on the defect, the difference of the two curves is extended as a straight line. Levels have Kumagai and Oba's correction (Phys. Rev. B 89, 195205), and count from that method's own band edges. The ions beyond the cell are added, as a second vibration that a point charge displaces, to the relaxation energies, Huang–Rhys factors, light, barriers and cross-sections. Cross-sections follow Alkauskas, Yan and Van de Walle (Phys. Rev. B 90, 075202), on each method's anharmonic curves. All take HSE06's electron–phonon coupling with the bands within 26 meV of the edge, uncorrected for the cell's charge, and a point charge's Sommerfeld factor at HSE06's harmonic mean mass. That analysis is by our own code. There is no spin–orbit coupling, dispersion term, vibrational entropy or narrowing of the gap by vibrations.", "lab_check": {"result": "This kind missed most of the marks that were set before it was compared with measurements. Only its levels passed. The figures are HSE06's, mostly for Si, Ge and GaN, and no gate oxide or silicon nitride was checked.", "levels": "Passed in HSE06 and DD-r²SCAN, and missed in the other two. 55 of 57 were found, and missed by 0.13 eV on average (10% of the gap), and by up to 0.67. DD-r²SCAN's missed by 0.13, HISS's by 0.18 and r²SCAN's by 0.28. Differences within a host missed by 0.14 eV, which is 90% of their mean size, though those over 0.2 eV had the right sign in 93% of pairs. The only three in oxides (Ga₂O₃ and ZnO) were all about 0.4 eV too shallow (34 to 71% of their depth). HSE06's gaps of GaN and AlN are 8% too narrow, and the other hybrids' 5 to 16% too wide. Oxides' gaps may be further off.", "relaxation_energies": "Missed. 20 were too large by 0.17 eV on average (53% of the measured mean), as an offset and not a factor, and the other hybrids' were larger still. In GaN about 0.07 eV of that comes from how the measured ones are defined. Changes within a host were good to 28%, and those over 0.1 eV had the right sign in 96% of pairs. Ten phonon energies were 37% too low, largely as they leave out the ions beyond the cell.", "light": "Missed. All 16 energies were too low, by 0.45 eV on average (17%; DD-r²SCAN's missed by 12% and HISS's by 11%) and by up to 1.3 in ZnO, though changes over 0.2 eV within a host all had the right sign. Ten widths in GaN were within 11% on average, but their order was unreliable.", "cross_sections": "Missed badly. 30 of 44 got a value. The 16 that release under three times their relaxation energy were off by a median factor of 10, and by up to 10⁵. The other 14 were off by a median factor of about 6,000, and by up to 10¹⁰ or more, nearly all too low, as were all 7 at attractive centres.", "barriers": "Missed. The cross-sections' own had a value for only 11, which missed by 0.02 eV on average, or as much as their size. Of the 16 classical barriers on the curves, 8 were under 0.1 eV, and the rest were 0.12 to 2.3 eV. So a high barrier or a small cross-section here doesn't show that the real capture is slow."}, "known_error": "A random sample, of 69 levels of 25 defects, was repeated in HSE06 in a cell about twice as large, at one k-point. In gaps over 2 eV the levels moved by 0.3% of the gap on average, the relaxation energies by 1.5% of their mean and the barriers by 5% of theirs. In narrower gaps those were 1.3%, 7% and 27%, the last mostly in a few cases. Cross-sections typically moved under twofold, but at worst by over 10⁵ (in Ge). By the later, fuller set of those repeats, about one in nine distances between the minima, and one in seven Huang–Rhys factors, moved by 10% or more. Searching 26 crossings in all coordinates changed their barriers by about 20% of their mean, and lowered 5 by over 0.1 eV. In a small cell, VASP's HSE06 repeated 172 sums of the two relaxation energies to 0.3% of their mean in the wider gaps, and to 0.5% in the narrower. In one more it ended in another electronic state, and was 55% higher. A barrier that rests on an extended curve is rough. Searching 61 defects again, with three times the random moves, found a lower state at 7 of their 183 stable charges (4%).", "definitions": "Q is the mass-weighted distance along the straight line from the higher charge's minimum (x = 0) to the lower's (x = 1). A charge's relaxation energy is its energy at the other's structure above its own minimum. Its phonon energy is from the cell's curvature along Q about that minimum, and its Huang–Rhys factor counts the phonons in its relaxation. A barrier on the curves is the least classical energy at which the two states meet, with the carrier at its band's edge. Tunnelling or a crossing off the line can make a real activation energy far lower, and a repulsive centre's field adds to it. Marcus's is (released − λ)²/4λ, for the mean relaxation energy λ, where the two are within twofold. A capture is inverted if it releases more than the final charge's relaxation energy. Light's energies are vertical ones, between the level and that band's edge. They're given where they lie in the gap and both charges keep the carrier on the defect, and don't show that it glows. A width is at half height, for a Gaussian. It takes one vibration along the line for all those in the cell, and so is narrower than they would give wherever soft and stiff ones both take part. A cross-section is for direct capture by many phonons alone, into one final structure, and is the coefficient over √(3kT/m), with the density-of-states mass. It leaves out capture through excited or hydrogen-like states, other vibrations, Auger capture and light, so a real one can be far larger. The carrier is taken to be in its band, though many oxides trap holes by themselves. A host's atom between the sites, with an empty site beside it, has sometimes just swung aside by about 1 Å, with its bonds whole. A small v is a vacancy.", "notes_with_values_in_HSE06_unless_they_name_another_method": ["Some of these results are doubtful; see the notes after them."], "band_gap_eV": {"HSE06": 3.21, "DD-r²SCAN": 3.69, "HISS": 4.06, "r²SCAN": 2.36}, "level_above_valence_band_eV": {"HSE06": 1.3, "DD-r²SCAN": 1.6, "HISS": 1.75, "r²SCAN": 0.86}, "distance_between_the_minima_u½Å": {"HSE06": 1.8, "DD-r²SCAN": 1.83, "HISS": 1.89, "r²SCAN": 1.54}, "longest_move_of_an_atom_Å": {"HSE06": 0.15, "DD-r²SCAN": 0.15, "HISS": 0.14, "r²SCAN": 0.08}, "part_of_each_relaxation_energy_from_ions_beyond_the_cell_eV": 0.14, "states": [{"charge": 0, "net_spin_μB": 2, "structure_in_HSE06": "One H lies between the sites, with 1 N at 1.02 Å. A 4-fold site of Ga is empty, 1.01 Å from the H.", "relaxation_energy_eV": {"HSE06": 0.5, "DD-r²SCAN": 0.57, "HISS": 0.71, "r²SCAN": 0.35}, "phonon_energy_meV": {"HSE06": 34, "DD-r²SCAN": 35, "HISS": 37, "r²SCAN": 24}, "Huang_Rhys_factor": {"HSE06": 12.0, "DD-r²SCAN": 14.0, "HISS": 17.0, "r²SCAN": 10.0}}, {"charge": -1, "net_spin_μB": 1, "structure_in_HSE06": "One H lies between the sites, with 1 N at 1.03 Å. A 4-fold site of Ga is empty, 0.99 Å from the H.", "relaxation_energy_eV": {"HSE06": 0.57, "DD-r²SCAN": 0.65, "HISS": 0.75, "r²SCAN": 0.36}, "phonon_energy_meV": {"HSE06": 36, "DD-r²SCAN": 37, "HISS": 39, "r²SCAN": 33}, "Huang_Rhys_factor": {"HSE06": 13.0, "DD-r²SCAN": 15.0, "HISS": 17.0, "r²SCAN": 8.2}}], "electron_capture": {"reaction": "v_Ga–H_i(0) + e⁻ → v_Ga–H_i(-1)", "centre": "neutral", "energy_released_eV": {"HSE06": 1.91, "DD-r²SCAN": 2.09, "HISS": 2.31, "r²SCAN": 1.51}, "barrier_rests_on_an_extended_curve_in": "HSE06, DD-r²SCAN, HISS and r²SCAN", "barrier_on_the_curves_eV": {"HSE06": "0.8 to 1.5, by where the extension begins"}, "Marcus's_barrier_eV": {"HSE06": 0.89, "DD-r²SCAN": 0.91, "HISS": 0.85, "r²SCAN": 0.93}, "emitted_light_eV": {"HSE06": 1.34, "DD-r²SCAN": 1.44, "HISS": 1.56, "r²SCAN": 1.15}, "its_width_at_0_K_eV": {"DD-r²SCAN": 0.39, "HISS": 0.44, "r²SCAN": 0.3}, "absorbed_light_that_frees_the_carrier_eV": {"HSE06": 2.41, "DD-r²SCAN": 2.66, "HISS": 3.02, "r²SCAN": 1.86}, "doubts_on_the_cross_section": "The coupling along the line is very weak, as it is where symmetry forbids it, so other vibrations, or a band just past the edge, may carry the capture.", "direct_multiphonon_cross_section_at_300_K_cm²": {"DD-r²SCAN": "under 1e-24", "HISS": "under 1e-24", "r²SCAN": 1.6e-24}, "in_HSE06": {"coupling_eV_per_u½Å": 0.0016, "coupling_taken_at": "v_Ga–H_i(-1)", "Sommerfeld_factor_at_300_K": 1.0}}, "hole_capture": {"reaction": "v_Ga–H_i(-1) + h⁺ → v_Ga–H_i(0)", "centre": "attractive", "energy_released_eV": {"HSE06": 1.3, "DD-r²SCAN": 1.6, "HISS": 1.75, "r²SCAN": 0.86}, "barrier_rests_on_an_extended_curve_in": "HISS and r²SCAN", "barrier_on_the_curves_eV": {"DD-r²SCAN": "not found, as the level stops moving"}, "Marcus's_barrier_eV": {"HSE06": 0.28, "DD-r²SCAN": 0.41, "HISS": 0.35, "r²SCAN": 0.17}, "emitted_light_eV": {"HSE06": 0.81, "DD-r²SCAN": 1.03, "HISS": 1.03, "r²SCAN": 0.5}, "its_width_at_0_K_eV": {"HSE06": 0.32, "DD-r²SCAN": 0.33, "HISS": 0.42, "r²SCAN": 0.32}, "absorbed_light_that_frees_the_carrier_eV": {"HSE06": 1.87, "DD-r²SCAN": 2.25, "HISS": 2.5, "r²SCAN": 1.21}, "doubts_on_the_cross_section": "An attractive centre often captures much faster through its hydrogen-like states.", "direct_multiphonon_cross_section_at_300_K_cm²": {"HSE06": 3.4e-18, "HISS": 1e-17, "r²SCAN": 1.2e-15}, "its_range_among_the_hybrids_in_decades": 0.5, "in_HSE06": {"coupling_eV_per_u½Å": 0.065, "coupling_taken_at": "v_Ga–H_i(-1)", "Sommerfeld_factor_at_300_K": 12.0, "coefficient_at_300_K_cm³_per_s": 3.4e-11, "cross_section_cm²": {"150 K": 3.4e-18, "450 K": 5.6e-18}, "its_activation_energy_near_300_K_eV": 0.02}}, "agreement_between_methods": {"the_level_lies": {"in the gap's lower half": "HSE06, DD-r²SCAN, HISS and r²SCAN"}, "the_lower_barrier_on_the_curves_is": {"the hole's": "HISS and r²SCAN"}, "the_electron's_capture_is": {"inverted": "HSE06, DD-r²SCAN, HISS and r²SCAN"}, "the_hole's_capture_is": {"inverted": "HSE06, DD-r²SCAN, HISS and r²SCAN"}, "range_of_λ_among_the_hybrids_as_percent_of_its_mean": 32}, "atoms_in_HSE06": {"orbital_that_takes_the_carrier": "By Löwdin's projections at x = 0.5 and one k-point, which can make like atoms differ, it has 59% on N4 (mostly p) and 14% on N2 (mostly p), and 4% on the half of the atoms that is furthest from the defect.", "bonds_and_near_distances_that_change_most_Å_from_0_to_-1": ["N4–N1 3.459 → 3.320", "N4–N3 3.598 → 3.485", "Ga6–N4 1.940 → 1.863", "N4–Ga5 1.928 → 1.865", "Ga4–N4 1.930 → 1.867", "N2–N3 3.412 → 3.474", "Ga6–N5 1.930 → 1.971", "Ga5–N7 1.950 → 1.985", "Ga5–N6 1.932 → 1.966"], "shortest_distances_between_a_vacancy's_neighbours_Å": ["N–N 3.27 → 3.31 (3.18 in the perfect crystal)", "N–N 3.41 → 3.36 (3.18 in the perfect crystal)", "N–N 3.46 → 3.32 (3.18 in the perfect crystal)", "N–N 3.41 → 3.47 (3.18 in the perfect crystal)", "N–N 3.46 → 3.46 (3.18 in the perfect crystal)", "N–N 3.60 → 3.49 (3.18 in the perfect crystal)"], "columns": "atom | place at x = 0, in Å from the defect's middle | move to x = 1, in Å | moments at x = 0 and 1, in μB | Bader charges likewise", "nearest_atoms": ["H1 | 0.42 -0.24 -0.13 | -0.05 -0.04 -0.04 | 0.01 0.00 | 0.40 0.43", "N1 | 1.24 -0.71 -0.53 | -0.01 0.00 0.00 | 0.01 0.00 | -1.53 -1.54", "N2 | -0.42 0.24 2.12 | 0.02 0.01 0.06 | 0.11 0.02 | -1.62 -1.66", "N3 | -0.42 2.32 -0.59 | 0.00 0.01 -0.01 | 0.73 0.74 | -1.24 -1.23", "N4 | -2.22 -0.79 -0.59 | 0.13 0.07 0.03 | 0.73 0.03 | -1.24 -1.66", "Ga1 | 1.18 -2.54 0.14 | -0.01 0.00 0.00 | 0.00 0.00 | 1.70 1.69", "Ga2 | 2.79 0.25 0.15 | -0.02 0.00 0.00 | 0.00 0.00 | 1.70 1.70", "Ga3 | 1.17 -0.68 -2.48 | -0.02 0.00 0.00 | 0.00 0.00 | 1.70 1.70", "N5 | -0.42 0.24 -3.10 | -0.01 0.00 -0.01 | 0.01 0.01 | -1.68 -1.68", "Ga4 | -2.00 -2.56 0.16 | -0.01 0.10 -0.04 | 0.02 0.00 | 1.69 1.68", "Ga5 | -3.64 0.27 0.16 | 0.08 -0.06 -0.04 | 0.02 0.00 | 1.70 1.69", "Ga6 | -2.02 -0.68 -2.52 | -0.01 -0.01 0.10 | 0.03 0.00 | 1.70 1.68", "N6 | -3.61 0.25 2.09 | 0.01 0.00 -0.01 | 0.00 0.00 | -1.69 -1.69", "N7 | -5.21 -0.67 -0.51 | -0.01 0.00 0.00 | 0.03 0.00 | -1.68 -1.69"]}, "curves_in_HSE06": {"columns": "x | Q in u½Å | the cell's energy in eV above its own minimum, of v_Ga–H_i(0) | of v_Ga–H_i(-1). Brackets mark a point that the curve leaves out, as one charge's electrons are changing their state there or before it, and a dash one that wasn't obtained.", "points": ["-2.42 | -4.35 | 2.589 | –", "-1.76 | -3.17 | 1.394 | –", "-1.16 | -2.08 | 0.601 | (1.177)", "-0.58 | -1.04 | 0.149 | (0.681)", "0.00 | 0.00 | 0.000 | (0.425)", "0.25 | 0.45 | 0.027 | 0.263", "0.50 | 0.90 | 0.103 | 0.121", "0.75 | 1.35 | 0.219 | 0.031", "1.00 | 1.80 | 0.355 | 0.000", "1.53 | 2.76 | 0.689 | 0.146", "2.08 | 3.75 | (1.226) | 0.604", "2.64 | 4.76 | – | 1.401", "3.24 | 5.82 | – | 2.599"]}, "host_crystal": {"primitive_cell_Å": ["3.1839 0.0000 0.0000", "-1.5920 2.7574 0.0000", "0.0000 0.0000 5.1846"], "supercell_matrix": [[3, -1, 1], [-2, -3, 2], [1, -2, -2]], "nearest_image_Å": 12.6, "means_over_directions_in_r²SCAN": {"optical_permittivity": 5.43, "static_permittivity": 9.95, "mean_longitudinal_optical_phonon_meV": 91}, "masses_of_one_band_and_valley_in_HSE06": {"electron": {"density_of_states": 0.2, "harmonic_mean": 0.2}, "hole": {"density_of_states": 1.4, "harmonic_mean": 0.51}}}, "notes_on_the_results": {"notes_with_values_in_HSE06_unless_they_name_another_method": ["In the search for starts v_Ga–H_i(0) had another spin within 0.1 eV, so its spin is undecided.", "In HSE06 the range of the electron's barrier includes an extension from a point at which two orbitals seem to mix, which tends to be too high.", "In HSE06 the carrier moves to other atoms on the way to the valence band, and the curves follow it. Its first orbital might give a lower barrier.", "In HSE06 the carrier changes its orbital on the defect between the minima. The curves keep to one orbital, so barriers beyond that change are less sure.", "In DD-r²SCAN the level stops moving along the line before it reaches the valence band. An excited state, which an extended curve may follow, or other motions could still take it there, so this doesn't show that holes are captured slowly.", "In DD-r²SCAN the carrier moves to other atoms on the way to the valence band, and the curves follow it. Its first orbital might still reach the band."]}, "run_times": ["HSE06 relaxation and search for lower electronic states in our DFT code, 3 runs (156 atoms): 19 to 38 s each on one H200.", "HSE06 in our DFT code: both charges' relaxations, the points of both curves, and the searches for lower electronic states (156 atoms): 175 s on one H200.", "HSE06 relaxation of the perfect supercell, and band edges in the primitive cell, in our DFT code (156 atoms): 19 s on one H200.", "HSE06 electron–phonon couplings with the band edges in our DFT code (156 atoms): 136 s on one H200.", "DD-r²SCAN in our DFT code: both charges' relaxations, the points of both curves, and the searches for lower electronic states (156 atoms): 225 s on one H200.", "DD-r²SCAN relaxation of the perfect supercell, and band edges in the primitive cell, in our DFT code (156 atoms): 17 s on one H200.", "HISS in our DFT code: both charges' relaxations, the points of both curves, and the searches for lower electronic states (156 atoms): 224 s on one H200.", "HISS relaxation of the perfect supercell, and band edges in the primitive cell, in our DFT code (156 atoms): 28 s on one H200.", "r²SCAN in our DFT code: both charges' relaxations, the points of both curves, and the searches for lower electronic states (156 atoms): 941 s on 32 vCPUs (AMD EPYC).", "r²SCAN relaxation of the perfect supercell, and band edges in the primitive cell, in our DFT code (156 atoms): 12 s on one H200."]}